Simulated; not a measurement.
{"property": "XPS core-level shifts at a defect", "host": "silicon", "formula": "Si", "space_group": "Fd-3m", "defect": "N on a site of Si next to an interstitial O", "symbol": "N_Si–O_i(-1)", "charge": -1, "series": ["Core-level shifts of O in silicon", "Core-level shifts of N in silicon", "Core-level shifts of the host's atoms around a guest on a site of Si next to an interstitial O in silicon"], "method": "Every value is calculated by DFT, and not measured, in the plane-wave PAW program VASP 6.6.1. The cell has 216 sites, on a lattice from r²SCAN in our DFT code, with one mean-value k-point, a cutoff of 410 eV and the PAW files N, O and Si_GW. The start is the lowest state of this charge in an earlier search of many sites, shapes and spins, in r²SCAN and HSE06. Its relaxation is in the meta-GGA r²SCAN, as a closed shell. That state's bonds, charges and core levels are used to choose at most three atoms, within 5.5 Å of the defect. On that structure, r²SCAN, the screened hybrid HSE06 and the GGA PBEsol give each one's binding energy as the difference of two total energies (ΔSCF), without and with a whole core hole. Its electron leaves the cell, the valence electrons relax, and the atoms and the other core electrons are held. The hole has no spin, and there is no spin–orbit coupling. Such an energy holds a constant of the PAW file, so only its shift is given, from a reference in the same supercell. Our own code aligns each cell with the perfect one by its far atoms' core levels, and takes out the potential of a charged defect's images, as Kumagai and Oba's point charges (Phys. Rev. B 89, 195205) in the crystal's calculated static permittivity. The warm-ups start from neutral atoms' density, which in a charged cell draws a harmless warning from VASP's mixer (BRMIX).", "definitions": "A positive shift is to a higher binding energy. It's that between two peaks of one sample, with one Fermi level, in the limit of few defects. A defect that moves the Fermi level also moves all the peaks together, which isn't counted. A charged defect's own potential is counted, with no screening by free carriers or by a nearby defect of the other sign. The initial-state part is from the Kohn–Sham core level in the ground state, and the screening part is the rest, which is negative where the electrons screen the hole better than at the reference. The final state is the one that an SCF with a closed shell reached, and there are no satellites, widths or intensities. Few atoms lie beside a dilute defect, so a shift doesn't show that its peak could be seen. A small v is a vacancy.", "lab_check": "This method missed its lab check, whose mark was a mean miss of 25%. On 36 shifts of a host's atom with one or two known bonds changed, r²SCAN's mean miss was 0.63 eV, or 56% of the measured shifts' mean size (59% in HSE06 and 52% in PBEsol). Of the 34 that were measured at 0.3 eV or more, it gave 33 the right sign and 1 almost no shift, but it gave the smaller shift of Si–H in silicon the wrong sign. All are lines of O, C, Si, Ge or As, so no metal's line was checked, and none was measured at a lone defect in a bulk crystal. They are of the same bond at a surface, at an interface or in a film, where its strain, screening and charge differ. Our shift was too large in 13 of the 14 where our defect was charged (mostly O–H), and too small in 15 of the 22 where it was neutral. On 6 shifts between two forms of a guest, mostly in heavily doped or implanted samples, r²SCAN's mean miss was 2.55 eV (89%), with every sign right. Most of that miss is from two shifts in SiO₂ between forms of opposite charge, which it made about 2.5 times too large.", "known_error": "In our tests in r²SCAN, a cell about twice as large moved 35 shifts at 16 charged defects by a mean 0.02 eV (1.5% of their mean size) and at most 0.08, and 12 shifts at 6 neutral ones by a mean 0.04 eV (6%) and at most 0.15, at a deep defect in silicon. A cutoff of 600 eV with harder PAW files for the light elements moved 20 shifts by a mean 0.01 eV (0.7%). Like atoms' core levels in the perfect cells differ by up to 0.04 eV, and mostly by under 0.01, so a shift of under 0.1 eV means little. Searching 61 defects again, with three times the random moves, found a lower state at 7 of their 183 stable charges (4%).", "notes": ["With one k-point, atoms that should be alike beside a deep defect in silicon can differ in their places and shifts, and the most shifted of them is the one given. ", "In our tests on a few gas molecules, the frozen core of this PAW file for Si made Si 2p shifts about 10% larger than all-electron ΔSCF's in PySCF with bonds to F or Cl, and about 20% with bonds to O."], "lines": [{"line": "O 1s", "atom": "O1", "which": "the defect's own O", "neighbours_in_r²SCAN": "2 Si at 1.62 to 1.64 Å", "against": "the line of O_i(0) in the same crystal", "shift_eV": {"r²SCAN": 0.0, "HSE06": 0.0, "PBEsol": 0.0}, "agreement_between_methods": "The three methods agree that it's within 0.1 eV of zero. They span 0.00 eV.", "parts_in_r²SCAN_eV": {"initial_state": 0.04, "screening": -0.04}, "alignment_and_images_included_in_r²SCAN_eV": -0.24, "reference_sites_in_r²SCAN": [{"neighbours": "2 Si at 1.61 Å"}]}, {"line": "N 1s", "atom": "N2", "which": "the defect's own N", "neighbours_in_r²SCAN": "3 Si at 1.78 to 1.84 Å", "against": "the line of N_Si(-1) in the same crystal", "shift_eV": {"r²SCAN": -0.04, "HSE06": -0.04, "PBEsol": -0.03}, "agreement_between_methods": "The three methods agree that it's within 0.1 eV of zero. They span 0.01 eV.", "parts_in_r²SCAN_eV": {"initial_state": -0.18, "screening": 0.14}, "alignment_and_images_included_in_r²SCAN_eV": 0.01, "reference_sites_in_r²SCAN": [{"neighbours": "3 Si at 1.83 Å"}]}, {"line": "Si 2p", "atom": "Si3", "which": "the Si whose bonds the defect changes most, or one of several such, which is on or near a site of its own, 1.6 Å from the nearest part of the defect", "neighbours_in_r²SCAN": "1 O at 1.62 Å, 1 N at 1.78 Å and 2 Si at 2.34 to 2.43 Å", "against": "the line of Si in the perfect crystal", "shift_eV": {"r²SCAN": 1.19, "HSE06": 1.17, "PBEsol": 1.03}, "agreement_between_methods": "The three methods agree on the sign. They span 0.16 eV, or 14% of their mean size.", "parts_in_r²SCAN_eV": {"initial_state": 0.72, "screening": 0.47}, "alignment_and_images_included_in_r²SCAN_eV": -0.22, "reference_sites_in_r²SCAN": [{"neighbours": "4 Si at 2.36 Å"}]}], "structure_in_r²SCAN": {"shape": "One O lies between the sites, with 2 Si at 1.62 to 1.64 Å. One N lies 0.84 Å from a 4-fold site of Si, with 3 Si at 1.78 to 1.84 Å. Those two atoms are 2.68 Å apart. Of the host's other atoms, these have drawn apart: Si–Si from 2.36 to 3.17 Å.", "largest_force_eV_per_Å": 0.02, "triplet_above_the_closed_shell_at_this_structure_and_k_point_eV": 0.59, "nearest_and_most_shifted_atoms": {"columns": "atom, x, y and z (Å from the defect's middle), and initial-state shift (eV; N 1s, O 1s and Si 2p) from its own site in the perfect crystal, or for one of the defect's own atoms from its reference", "rows": ["O1 0.132 -1.103 0.753 +0.04", "N2 -0.132 1.103 -0.753 -0.18", "Si3 -1.013 -0.261 -0.017 +0.72", "Si4 0.649 -2.297 1.755 +0.21", "Si5 -0.909 1.884 -2.177 +0.44", "Si6 1.356 1.759 0.104 +0.69", "Si7 1.858 -0.859 3.115 -0.43", "Si8 1.862 -3.626 0.272 -0.45", "Si9 1.728 -0.787 -2.385 -1.13", "Si10 -2.386 3.316 -1.064 -0.39", "Si11 -2.255 -2.009 -1.152 -0.21", "Si12 -2.408 0.639 1.628 -0.48", "Si13 0.343 3.249 1.622 -0.34", "Si14 2.940 0.499 1.509 -0.05", "Si15 -0.940 -3.537 2.989 -0.24", "Si16 0.398 3.176 -3.713 -0.16", "Si17 3.112 -2.206 -1.147 -0.48", "Si18 3.118 0.432 -3.803 -0.51", "Si19 0.490 -2.170 -3.791 -0.48"]}, "references": {"N_Si(-1)": "One N lies 0.76 Å from a 4-fold site of Si, with 3 Si at 1.83 Å.", "O_i(0)": "One O lies between the sites, with 2 Si at 1.61 Å. Of the host's other atoms, these have drawn apart: Si–Si from 2.36 to 3.21 Å."}, "primitive_cell_Å": ["0.0000 2.7221 -2.7221", "-2.7221 -2.7221 0.0000", "0.0000 2.7221 2.7221"], "supercell_matrix": [[-3, -6, -3], [-3, 0, 3], [-3, 0, -3]], "nearest_image_Å": 16.3}, "run_times": ["r²SCAN relaxation in VASP, with core levels and a triplet's single point, 2 runs (216 to 217 atoms): 1,553 to 2,815 s each on 16 vCPUs (AMD EPYC).", "r²SCAN relaxation of the perfect cell in VASP, with core levels and Bader charges (216 atoms): 645 s on 16 vCPUs (AMD EPYC).", "r²SCAN relaxation in VASP, with core levels, a triplet's single point and Bader charges (217 atoms): 2,161 s on 16 vCPUs (AMD EPYC).", "r²SCAN single point in VASP, and its Bader charges in critic2 (216 atoms): 600 s on 16 vCPUs (AMD EPYC).", "r²SCAN single points without a core hole and with each, in VASP, from a semilocal warm-up, 4 runs (216 to 217 atoms): 970 to 2,404 s each on 16 vCPUs (AMD EPYC).", "HSE06 single point without a core hole, in VASP, from a semilocal warm-up, 4 runs (216 to 217 atoms): 1,399 to 2,300 s each on 16 vCPUs (AMD EPYC).", "HSE06 single point with a core hole, in VASP, from a semilocal warm-up, 6 runs (216 to 217 atoms): 1,311 to 2,346 s each on 16 vCPUs (AMD EPYC, Intel Xeon).", "PBEsol single points without a core hole and with each, in VASP, from a semilocal warm-up, 4 runs (216 to 217 atoms): 415 to 1,164 s each on 16 vCPUs (AMD EPYC).", "PBEsol single point without a core hole, in VASP, from a semilocal warm-up (216 atoms): 205 s on 16 vCPUs (AMD EPYC)."]}